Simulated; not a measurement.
{"series": "Ions by the loss of Br from SiBr(NMe2)ₙ, in the gas", "what_changes": "the number of NMe2 ligands, n", "about": "These values are gathered from the members' own records, and the series may have further members that aren't given here. A pair of members is compared in the methods that have both. The methods disagree on it if two put it in opposite orders, each by more than any stated margin, and it's otherwise too close to tell if one is within that margin. Signs are counted likewise. A percentage is null where the mean size is within the margin. Agreement between methods doesn't show that they're right.", "quantities": [{"quantity": "the threshold at 0 K of dissociative attachment, with the electron on what is lost, in eV", "methods_and_checks": ["A threshold is the least energy that an electron has to bring for the parts at rest, with no barrier or resonance calculated, and a negative one means that the step gives out energy. Single points in PySCF, in a triple-zeta basis with diffuse functions (quadruple zeta for CCSD(T)), on ωB97X-D3(BJ) structures, with a shared spin–orbit shift and, unless the value is vertical, zero-point energy. A member may never have been made. Each ion has the lowest form that any start reached. Other isomers weren't searched for, and may lie lower. Thresholds of attachment aren't checked against measurements."], "members": [{"member": "e⁻ + SiBr → Si + Br⁻", "ωB97M-V": 0.5, "PBE0-D3(BJ)": 0.54, "r²SCAN-D4": 0.52, "B2GP-PLYP-D3(BJ)": 0.47, "CCSD(T)": 0.41}, {"member": "e⁻ + SiBr(NMe2) → Si(NMe2) + Br⁻", "ωB97M-V": 0.6, "PBE0-D3(BJ)": 0.53, "r²SCAN-D4": 0.47, "B2GP-PLYP-D3(BJ)": 0.54, "CCSD(T)": 0.5}, {"member": "e⁻ + SiBr(NMe2)2 → Si(NMe2)2 + Br⁻", "ωB97M-V": -1.18, "PBE0-D3(BJ)": -0.85, "r²SCAN-D4": -0.8, "B2GP-PLYP-D3(BJ)": -0.99, "CCSD(T)": -1.11}, {"member": "e⁻ + SiBr(NMe2)3 → Si(NMe2)3 + Br⁻", "ωB97M-V": 1.18, "PBE0-D3(BJ)": 1.04, "r²SCAN-D4": 0.92, "B2GP-PLYP-D3(BJ)": 1.13}], "agreement": {"margin": 0.05, "all methods": {"on_each_member's_sign": {"agree": 4, "disagree": 0}, "on_each_pair's_order": {"agree": 5, "disagree": 0, "too_close_to_tell": 1}}, "PBE0-D3(BJ) against ωB97M-V": {"on_each_member's_sign": {"agree": 4, "disagree": 0}, "on_each_pair's_order": {"agree": 5, "disagree": 0, "too_close_to_tell": 1}, "mean_difference": 0.04, "mean_absolute_difference_as_percent_of_the_mean_size": 16.8, "mean_absolute_difference_in_changes_between_members_as_percent_of_their_mean_size": 21.2}, "r²SCAN-D4 against ωB97M-V": {"on_each_member's_sign": {"agree": 4, "disagree": 0}, "on_each_pair's_order": {"agree": 5, "disagree": 0, "too_close_to_tell": 1}, "mean_difference": 0.0025, "mean_absolute_difference_as_percent_of_the_mean_size": 22.8, "mean_absolute_difference_in_changes_between_members_as_percent_of_their_mean_size": 28.8}, "B2GP-PLYP-D3(BJ) against ωB97M-V": {"on_each_member's_sign": {"agree": 4, "disagree": 0}, "on_each_pair's_order": {"agree": 6, "disagree": 0}, "mean_difference": 0.0125, "mean_absolute_difference_as_percent_of_the_mean_size": 9.5, "mean_absolute_difference_in_changes_between_members_as_percent_of_their_mean_size": 10.7}, "CCSD(T) against ωB97M-V": {"on_each_member's_sign": {"agree": 3, "disagree": 0}, "on_each_pair's_order": {"agree": 3, "disagree": 0}, "mean_difference": -0.04, "mean_absolute_difference_as_percent_of_the_mean_size": 11.4, "mean_absolute_difference_in_changes_between_members_as_percent_of_their_mean_size": 9.6}}}, {"quantity": "the threshold at 0 K of dissociative ionisation, in eV", "methods_and_checks": ["A threshold is the least energy that an electron has to bring for the parts at rest, with no barrier or resonance calculated, and a negative one means that the step gives out energy. Single points in PySCF, in a triple-zeta basis with diffuse functions (quadruple zeta for CCSD(T)), on ωB97X-D3(BJ) structures, with a shared spin–orbit shift and, unless the value is vertical, zero-point energy. A member may never have been made. Each ion has the lowest form that any start reached. Other isomers weren't searched for, and may lie lower. The check that follows covers only the members that are marked as within it. On 16 measured thresholds of dissociative ionisation (of halomethanes, three hydrides and three carbonyls), ωB97M-V is off by a mean of 0.25 eV (2.1%), which passes the limit of 3% that was set beforehand, as do its trends."], "members": [{"member": "e⁻ + SiBr → Si⁺ + Br + 2 e⁻", "ωB97M-V": 11.62, "PBE0-D3(BJ)": 12.0, "r²SCAN-D4": 12.14, "B2GP-PLYP-D3(BJ)": 11.7, "CCSD(T)": 11.78}, {"member": "e⁻ + SiBr(NMe2) → Si(NMe2)⁺ + Br + 2 e⁻", "ωB97M-V": 10.06, "PBE0-D3(BJ)": 10.32, "r²SCAN-D4": 10.38, "B2GP-PLYP-D3(BJ)": 10.12, "CCSD(T)": 10.16}, {"member": "e⁻ + SiBr(NMe2)2 → Si(NMe2)2⁺ + Br + 2 e⁻", "ωB97M-V": 9.61, "PBE0-D3(BJ)": 9.75, "r²SCAN-D4": 9.76, "B2GP-PLYP-D3(BJ)": 9.62, "CCSD(T)": 9.67}, {"member": "e⁻ + SiBr(NMe2)3 → Si(NMe2)3⁺ + Br + 2 e⁻", "ωB97M-V": 9.19, "PBE0-D3(BJ)": 9.29, "r²SCAN-D4": 9.27, "B2GP-PLYP-D3(BJ)": 9.16}], "agreement": {"margin": 0.05, "all methods": {"on_each_member's_sign": {"agree": 4, "disagree": 0}, "on_each_pair's_order": {"agree": 6, "disagree": 0}}, "PBE0-D3(BJ) against ωB97M-V": {"on_each_member's_sign": {"agree": 4, "disagree": 0}, "on_each_pair's_order": {"agree": 6, "disagree": 0}, "mean_difference": 0.22, "mean_absolute_difference_as_percent_of_the_mean_size": 2.2, "mean_absolute_difference_in_changes_between_members_as_percent_of_their_mean_size": 12.4}, "r²SCAN-D4 against ωB97M-V": {"on_each_member's_sign": {"agree": 4, "disagree": 0}, "on_each_pair's_order": {"agree": 6, "disagree": 0}, "mean_difference": 0.268, "mean_absolute_difference_as_percent_of_the_mean_size": 2.6, "mean_absolute_difference_in_changes_between_members_as_percent_of_their_mean_size": 19.3}, "B2GP-PLYP-D3(BJ) against ωB97M-V": {"on_each_member's_sign": {"agree": 4, "disagree": 0}, "on_each_pair's_order": {"agree": 6, "disagree": 0}, "mean_difference": 0.03, "mean_absolute_difference_as_percent_of_the_mean_size": 0.4, "mean_absolute_difference_in_changes_between_members_as_percent_of_their_mean_size": 4.9}, "CCSD(T) against ωB97M-V": {"on_each_member's_sign": {"agree": 3, "disagree": 0}, "on_each_pair's_order": {"agree": 3, "disagree": 0}, "mean_difference": 0.107, "mean_absolute_difference_as_percent_of_the_mean_size": 1.0, "mean_absolute_difference_in_changes_between_members_as_percent_of_their_mean_size": 5.0}}}, {"quantity": "the threshold at 0 K of dissociative attachment, with the electron on what remains, in eV", "methods_and_checks": ["A threshold is the least energy that an electron has to bring for the parts at rest, with no barrier or resonance calculated, and a negative one means that the step gives out energy. Single points in PySCF, in a triple-zeta basis with diffuse functions (quadruple zeta for CCSD(T)), on ωB97X-D3(BJ) structures, with a shared spin–orbit shift and, unless the value is vertical, zero-point energy. A member may never have been made. Each ion has the lowest form that any start reached. Other isomers weren't searched for, and may lie lower. Thresholds of attachment aren't checked against measurements."], "members": [{"member": "e⁻ + SiBr → Si⁻ + Br", "ωB97M-V": 2.45, "PBE0-D3(BJ)": 2.36, "r²SCAN-D4": 2.32, "B2GP-PLYP-D3(BJ)": 2.45, "CCSD(T)": 2.26}, {"member": "e⁻ + SiBr(NMe2) → Si(NMe2)⁻ + Br", "note": "The singlet of Si(NMe2)⁻ lies too close to its triplet to be sure of its spin.", "ωB97M-V": 3.77, "PBE0-D3(BJ)": 3.56, "r²SCAN-D4": 3.51, "B2GP-PLYP-D3(BJ)": 3.7, "CCSD(T)": 3.62}, {"member": "e⁻ + SiBr(NMe2)3 → Si(NMe2)3⁻ + Br", "ωB97M-V": 3.29, "PBE0-D3(BJ)": 3.41, "r²SCAN-D4": 3.38, "B2GP-PLYP-D3(BJ)": 3.43}], "agreement": {"margin": 0.05, "all methods": {"on_each_member's_sign": {"agree": 3, "disagree": 0}, "on_each_pair's_order": {"agree": 3, "disagree": 0}}, "PBE0-D3(BJ) against ωB97M-V": {"on_each_member's_sign": {"agree": 3, "disagree": 0}, "on_each_pair's_order": {"agree": 3, "disagree": 0}, "mean_difference": -0.06, "mean_absolute_difference_as_percent_of_the_mean_size": 4.4, "mean_absolute_difference_in_changes_between_members_as_percent_of_their_mean_size": 25.0}, "r²SCAN-D4 against ωB97M-V": {"on_each_member's_sign": {"agree": 3, "disagree": 0}, "on_each_pair's_order": {"agree": 3, "disagree": 0}, "mean_difference": -0.1, "mean_absolute_difference_as_percent_of_the_mean_size": 5.0, "mean_absolute_difference_in_changes_between_members_as_percent_of_their_mean_size": 26.5}, "B2GP-PLYP-D3(BJ) against ωB97M-V": {"on_each_member's_sign": {"agree": 3, "disagree": 0}, "on_each_pair's_order": {"agree": 3, "disagree": 0}, "mean_difference": 0.0233, "mean_absolute_difference_as_percent_of_the_mean_size": 2.2, "mean_absolute_difference_in_changes_between_members_as_percent_of_their_mean_size": 15.9}, "CCSD(T) against ωB97M-V": {"on_each_member's_sign": {"agree": 2, "disagree": 0}, "on_each_pair's_order": {"agree": 1, "disagree": 0}, "mean_difference": -0.17, "mean_absolute_difference_as_percent_of_the_mean_size": 5.5, "mean_absolute_difference_in_changes_between_members_as_percent_of_their_mean_size": 3.0}}}]}